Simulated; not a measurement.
{"formula": "Ag3BiO4", "space_group": "P-43n", "property": "electric field gradients and quadrupole couplings", "method": {"name": "r²SCAN", "program": "dft", "known_error": "In our tests on 74 crystals, 83 quadrupole couplings of various elements lay typically 10% from the measured ones, and within 25% four times in five, though small ones can be far off."}, "notes": ["The gradients are for atoms at rest. Vzz is the tensor's principal value of largest size. A coupling is the size of eQVzz/h, for the isotope's tabulated quadrupole moment Q (Stone, IAEA, INDC(NDS)-0833, 2021).", "Spin–orbit coupling is left out, which can move the gradients at and beside Bi. In our tests it moved some heavy elements' by next to nothing, and Bi's in Bi₂Se₃ by over half."], "caution": "Some of these results are doubtful; see the notes after them.", "values": {"sites": {"Ag": {"Vzz_1e21_V_per_m2": 13.3, "asymmetry": 0.0}, "Bi": {"Vzz_1e21_V_per_m2": 0.0}, "O": {"Vzz_1e21_V_per_m2": -3.95, "asymmetry": 0.0, "Vzz_axis": "along ⟨111⟩ (towards a neighbouring Bi)", "isotope": "17O", "quadrupole_coupling_size_MHz": 2.45, "highest_NQR_line_MHz": 0.734}}}, "structure": {"cell": {"a": 6.133}, "sites": [["Ag", "6c", 0.25, 0.5, 0], ["Bi", "2a", 0, 0, 0], ["O", "8e", 0.2209, 0.2209, 0.2209]], "relaxed_in": "r²SCAN", "starting_structure": "a guess, made by putting other elements into another crystal's structure, and relaxing or resizing it with learned potentials"}, "ground_state": {"method": "r²SCAN", "program": "dft", "energy_above_hull_meV_per_atom": 98, "magnetic_order": "none"}, "notes_on_the_results": {"notes": ["Among the atoms of O, Vzz lies along 4 different directions.", "By Löwdin's projections, O's p orbital along the axis of Vzz holds 1.69 electrons, and the two across it 1.65 each on average. These counts move charge from anions to cations, so they compare only between sites with like neighbours, and to about 0.03 electron. In our tests an imbalance of under 0.2 electron followed the gradient poorly.", "At Ag, a coarser mesh of k-points may change the gradient by up to a quarter, or by 0.04 × 10²¹ V/m² where it is small."]}, "run_times": {"this_property": ["r²SCAN single point with electric field gradients, 2 runs (16 atoms): 22 s (500 k-points) and 30 s (864 k-points) on 4 vCPUs (AMD EPYC).", "r²SCAN single point (16 atoms, 500 k-points): 28 s on 4 vCPUs (AMD EPYC).", "Together these used 5.3 vCPU-minutes."]}}